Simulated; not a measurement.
{"formula": "Ca3Au2In9", "space_group": "Immm", "property": "Mössbauer parameters", "of": {"nucleus": "197Au"}, "method": {"name": "r²SCAN", "program": "dft", "known_error": "Those of linear gold(I) were 11 to 38% too small, and those of square-planar gold(III) up to 1.9 mm/s off, most of all where the measured one is near zero."}, "notes": ["Spin–orbit coupling is left out, which can move the gradients at and beside Au and In. In our tests it moved some heavy elements' by next to nothing, and Bi's in Bi₂Se₃ by over half.", "The line was fitted to shifts from −1.47 to +2.45 mm/s, so one outside that range may be further off."], "structure": {"cell": {"a": 4.672, "b": 11.062, "c": 13.436}, "sites": [["Ca", "2a", 0, 0, 0], ["Ca", "4i", 0, 0, 0.3092], ["Au", "4h", 0, 0.1805, 0.5], ["In", "2d", 0.5, 0, 0.5], ["In", "8l", 0, 0.2858, 0.1393], ["In", "8l", 0, 0.3704, 0.351]], "relaxed_in": "r²SCAN", "starting_structure": "a calculated one from the Alexandria database"}, "values": {"sites": {"Au": {"isomer_shift_mm_per_s": null, "quadrupole_splitting_mm_per_s": -0.47, "Vzz_1e21_V_per_m2": -4.24, "asymmetry": 0.59, "Vzz_axis": "along c"}}}, "ground_state": {"method": "r²SCAN", "program": "dft", "energy_above_hull_meV_per_atom": 58, "magnetic_order": "none"}, "notes_on_the_results": {"notes": ["The parameters are for atoms at rest. Velocities are for the γ ray of 77.3 keV. The splitting has the sign of eQVzz, for the ground level's tabulated quadrupole moment Q of +547 mb (Stone, IAEA, INDC(NDS)-0833, 2021).", "At Au the isomer shift comes out as +2.76 mm/s.", "By Löwdin's projections in the DFT code, Au's d orbitals hold 9.65 electrons, and dxy + dx²−y² − (dxz + dyz)/2 − dz² is +0.01, with z along the axis of Vzz. These counts move charge from anions to cations, so they compare only between sites with like neighbours, and to about 0.03 electron. A positive imbalance makes Vzz more positive, but uneven p orbitals, which aren't counted, often outweigh it.", "The isomer shift is against a source in Pt, from the density at the nucleus by a straight line that is fitted to the measured shifts of 12 sites. It misses those by nearly a fifth of their range, so the shift isn't given as a value."]}, "run_times": {"this_property": ["r²SCAN single point with electric field gradients (14 atoms, 576 k-points): 70 s on 4 vCPUs (Intel Xeon).", "r²SCAN single point with electric field gradients on a coarser k-mesh as a check (14 atoms, 288 k-points): 47 s on 4 vCPUs (Intel Xeon).", "r²SCAN single point (14 atoms, 288 k-points): 18 s on 16 vCPUs (AMD EPYC).", "Together these used 13 vCPU-minutes."]}}